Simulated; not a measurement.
{"formula": "HfSiO4", "space_group": "I4_1/amd", "property": "point defect", "of": {"defect": "interstitial F"}, "method": {"name": "HSE06 supercell at one k-point, with the atoms relaxed from where r²SCAN left them after a search in PBEsol, and corrected for its size, with r²SCAN's changes of energy in a larger supercell of 252 atoms", "program": "VASP 6.6.1, with our DFT code for the band gap and the permittivities, and pydefect 0.10.1 for the correction", "known_error": "This sort of defect wasn't checked systematically, but donors' levels deeper than 0.1 eV were 0.3 eV from measured ones on average, and anion vacancies' 0.5 eV; it binds localised holes less deeply than our study in r²SCAN, by up to 2 eV in the widest gaps; those tests had no larger supercell and no relaxation in the hybrid. This method failed a later check on impurities of many sorts, though it would have passed without the cases in Ge. It missed 11 of 52 measured levels, and we allowed at most a fifth. With each missed one put at a band edge, it was off by 17% of the gap on average, and a guess of mid-gap by 24%. That leaves out 54 more, which it hadn't settled or hadn't been run for. Of the 33 in hosts other than Ge it missed 2, and was off by 9%, against that guess's 24%."}, "notes": ["Each charge's spin was chosen at a k-point that splits degenerate levels, and in PBEsol unless another came close there, so a higher one may be the true one. Only its likeliest places were calculated, so a lower one may have been missed. Only the nearest neighbours are listed, so longer bonds may be left out.", "The remaining notes are on the crystal's structure and ground state.", "The gap in r²SCAN is typically 20 to 30% too narrow, by our tests."], "caution": "Some of these results are doubtful; see the notes after them.", "structure": {"origin_choice": 2, "cell": {"a": 6.582, "c": 5.971}, "sites": [["Hf", "4a", 0, 0.75, 0.125], ["Si", "4b", 0, 0.25, 0.375], ["O", "16h", 0, 0.0654, 0.1949]], "relaxed_in": "r²SCAN", "starting_structure": "a measured one from the Crystallography Open Database"}, "values": {"host_band_gap_eV": 7.23, "stable_charges": [2, 1, -1], "transition_levels": [{"charges": "+2/+1", "above_valence_band_eV": 0.71, "below_conduction_band_eV": 6.53}, {"charges": "+1/-1", "above_valence_band_eV": 2.18, "below_conduction_band_eV": 5.05}]}, "ground_state": {"method": "r²SCAN", "program": "our DFT code", "energy_above_hull_meV_per_atom": 0, "magnetic_order": "none"}, "notes_on_the_results": {"notes": ["Charges from +3 to −1 were calculated, in a supercell of 96 atoms whose images lie 11.1 Å apart. There, at one mean-value k-point, away from Γ, VASP relaxed 25 defect structures with PBEsol, and then, with r²SCAN, the best at each charge that the defect held. A relaxation stops, often at its first step in the second functional, once it is predicted to gain under 4 meV more in the first or 8 meV in the second, and that gain is counted. One that runs out of steps may have up to 50 meV left. The size correction (after Kumagai and Oba) uses a static permittivity of 11.6.", "VASP then relaxed the perfect cell and six of the defect's structures in HSE06, on the same lattice. The perfect cell's atoms moved by up to 0.01 Å, which gained 0.01 eV, and the defect's structures were given the same moves beforehand. The valence-band top is the perfect cell's highest level, moved by r²SCAN's step from its k-point to the true top. The gap of 7.23 eV is HSE06's by our DFT code on r²SCAN's structure, less the 0.01 eV by which relaxing narrowed it at the cell's k-point. These values leave out spin–orbit coupling, which hardly changes the ground state's gap.", "With r²SCAN, VASP also relaxed the states that are stable or nearly so in a larger supercell, of 252 atoms whose images lie 14.5 Å apart, and corrected them likewise. That changed their energies by −0.02 eV at +1, −0.03 eV at 0 and 0.00 eV at −1. HSE06 wasn't run in that cell, and its energies at those charges are given the same changes.", "As the Fermi level rises through the gap, the defect's charge goes from +2 to +1, then −1. (+2/+1) lies 0.71 eV above the valence-band top and 6.53 eV below the conduction-band bottom. (+1/−1) lies 2.18 eV above the valence-band top and 5.05 eV below the conduction-band bottom. It takes more than one electron at once (negative U), and there the charge 0 lies 0.46 eV higher.", "Counting from the valence-band top, the study from r²SCAN's energies, in HSE06's gap of 7.24 eV on r²SCAN's structure, has (+1/0) unsettled at 1.79 eV; (0/−1) at 2.35 eV. That study's energy at a charge of 0 isn't plain r²SCAN's, whose self-interaction tends to spread a carrier. The trapped hole's energy is taken from its orbital, as calculated in the same structure without that carrier.", "At a charge of −1, it has 2 Si at 1.84 Å and 4 O at 2.19 Å. At a charge of +1, it has 1 Si at 1.62 Å and 1 Hf at 2.30 Å, and one O atom has moved 1.9 Å away from it. At a charge of +2, with one unpaired electron and 84% of the atoms' spin on two O, it has 1 Si at 1.63 Å and 1 Hf at 2.32 Å, and one O atom has moved 1.9 Å away from it.", "At a charge of +3 it can rearrange, but the best such structure that was found misses being stable by 0.47 eV where it comes nearest: it has 1 Si at 1.66 Å and 1 Hf at 2.39 Å, and one O atom has moved 2.1 Å away from it.", "The defect's own relaxation in HSE06 gained 0.64 eV at +3, 0.08 eV at +2, 0.03 eV at +1, 0.03 eV at 0 and 0.01 eV at −1. With self-interaction taken out, the study in r²SCAN traps a hole 2.35 eV from the valence-band top, at a charge of 0. Methods can differ by half an eV or more on such a carrier, even on one structure.", "The following capture's numbers are only for information, and aren't settled, since one of its two states isn't counted as stable. At a charge of 0 the defect can capture an electron from the conduction-band bottom, which frees 5.51 eV. The atoms then move, by 4.2 amu^½ Å in mass-weighted distance, and give 2.14 eV to phonons, so the emission peaks at 3.37 eV. Of that relaxation, 0.39 eV is the correction for the cell's size, mostly for the ions' polarisation beyond it. The motion and its forces are only those within the cell. By the forces that set off that motion, the phonons' mean energy is 72 meV, and so the Huang–Rhys factor is 30. That makes the band 0.92 eV wide at half its height in the cold, and 0.98 eV at 300 K. The two states' parabolas cross 1.3 eV up, which is the classical barrier to capture without light. Any error in HSE06's gap passes into these energies. This capture is at the level (0/−1), 1.73 eV above the valence-band top and 5.51 eV below the conduction-band bottom. That isn't among the levels above, since the state at a charge of 0 misses being stable by 0.46 eV where it comes nearest. In that state, with one unpaired electron and 67% of the atoms' spin on one O, it has 1 Si at 1.83 Å, 1 O at 1.91 Å and 1 Hf at 2.49 Å, and one O atom has moved 0.8 Å away from it.", "HSE06 often makes so wide a gap too narrow, by a few tenths of an eV or, in the widest, by over 2 eV, so levels may lie further from one edge or both than is given, and one just inside the true gap may be missed.", "The functionals r²SCAN, HSE06 and DD-RSH-CAM agree that this defect can turn positive (a donor level) or negative (an acceptor level), but not on its charges: in r²SCAN it is stable at a charge of +1, 0 and −1; in HSE06 at +2, +1 and −1; in DD-RSH-CAM at +3, +2, +1 and −1. A level counts here however deep it is, and needn't dope the crystal. In r²SCAN a state at a disputed charge isn't counted, so that difference may not be real. Further charges may be stable in r²SCAN. Of the levels that can be compared, (+2/+1) differs most: HSE06 and DD-RSH-CAM put it 10% and 21% of the way up their gaps, and differ by 11% of the gap. Levels that aren't settled in r²SCAN are left out of this comparison, and the functionals may differ more on those. These results aren't independent: each hybrid starts from r²SCAN's structures and spins and tries no other charge, and r²SCAN takes HSE06's band edges.", "Across a series of dopants between the atoms in this crystal, r²SCAN, HSE06 and DD-RSH-CAM agree on the trend of the levels that all three give as values. Among 6 dopants, 15 pairs of those levels have the same charges and lie at least 5% of the gap apart in some functional, and all three put 15 of these pairs in the same order. That leaves out any level that one of them doesn't settle, on which they may agree less. On whether a dopant can turn positive, negative, both or neither anywhere in the gap, they agree for 5 of the 5 whose stable charges all three give."]}, "run_times": {"this_property": ["Our DFT code, r²SCAN single point (12 atoms, 4×4×4 k-mesh): 4 s on 4 vCPUs (AMD EPYC 9R45).", "Our DFT code, HSE06 single point with band energies (12 atoms, 45 k-points, bands at 6 k-points): 41 s on 16 vCPUs (AMD EPYC).", "Our DFT code, r²SCAN single point with band energies (12 atoms, 192 k-points, bands at 4 k-points): 10 s on 4 vCPUs (AMD EPYC).", "Our DFT code, r²SCAN DFPT Γ-point phonons, permittivity and Born charges with their ground state (12 atoms, 4×4×4 k-mesh, further k-points of its own for the field's response): 31 s on 4 vCPUs (AMD EPYC 9R45).", "pydefect, finite-size charge corrections, 42 runs: 2 to 4 s each on 4 vCPUs, summing to 96 s.", "Its runs, timed or not, include those on the perfect crystal, and the semilocal search for the defect's structures."]}}